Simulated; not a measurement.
{"formula": "Ni2PtCu3", "space_group": "R-3m", "property": "magnetic ground state among collinear orders", "method": {"name": "r²SCAN", "program": "dft", "known_error": "On metals of V to Ni other than oxides and halides in our tests, it told rightly whether a magnet has a net moment or is an antiferromagnet in 82 of 96, made strong magnets' net moments 14% too large on average, and gave moments to 13 of 22 that have no magnetic order. Its competing phases and elements may have used any of our builds. Put on one zero, their energies agreed within 0.13 meV per atom in nine of ten, but about one magnetic run in fifty ended in another state."}, "notes": ["The moments are spins alone, and a site's is that within a sphere whose radius is about 0.4 of its atom's shortest bond.", "A label such as Ni1 counts that element's sites, in the structure's order.", "The values with spin–orbit coupling rest on a further run, with no atom moved and the spins started along c. All the others leave it out.", "Moments that are too large can reverse the polarisation's sign, as they do in iron.", "In our tests r²SCAN made most magnetic metals' net moments too large, a few by over half. A weak moment can be several times too large, and even a large one may not be real."], "caution": "Some of these results are doubtful; see the notes after them.", "values": {"magnetic_order": "ferromagnetic", "kind_of_order_is_decided_in_this_method": false, "net_moment_μB_per_formula_unit": 1.25, "magnetisation_T": 0.2, "site_moments_μB": {"Ni1": 0.67, "Ni2": 0.68, "Pt": 0.06}, "spin_polarisation_at_fermi_level_percent": -53, "with_spin_orbit": {"sizes_of_spin_moments_μB": {"Ni": 0.7}, "net_spin_moment_μB_per_formula_unit": 1.33}, "without_it_on_the_same_k_points": {"sizes_of_spin_moments_μB": {"Ni": 0.71}, "net_spin_moment_μB_per_formula_unit": 1.35}, "list_of_orders": [{"order": "spins opposed in none of the Ni1–Ni2 pairs at 2.56 Å, none at 4.43 Å and all at 6.48 Å", "energy_meV_per_magnetic_atom": -0.4}, {"order": "parallel spins", "energy_meV_per_magnetic_atom": 0}, {"order": "spins opposed in 1/3 of the Ni1–Ni2 pairs at 2.56 Å, 2/3 at 4.43 Å and 1/3 at 6.48 Å", "energy_meV_per_magnetic_atom": 40}, {"order": "spins opposed in 1/3 of the Ni1–Ni2 pairs at 2.56 Å, 2/3 at 4.43 Å and 2/3 at 6.48 Å (0.5 μB on Ni)", "energy_meV_per_magnetic_atom": 48}]}, "structure": {"cell": {"a": 5.115, "c": 18.914}, "sites": [["Ni", "3a", 0, 0, 0], ["Ni", "9e", 0.5, 0, 0], ["Pt", "6c", 0, 0, 0.2237], ["Cu", "18h", 0.1658, 0.8342, 0.5578]], "relaxed_in": "r²SCAN", "starting_structure": "a calculated one from the Alexandria database"}, "ground_state": {"method": "r²SCAN", "program": "dft", "energy_above_hull_meV_per_atom": 64}, "notes_on_the_results": {"notes": ["By their coarse meshes of k-points, the list's energies can be several meV off.", "The polarisation is averaged over about 0.1 eV, and is negative since it favours the minority spin.", "The magnetic order is undecided, since the lowest states are too close to rank with confidence. One of them has opposed spins and no net moment, and the values are for another.", "This is the lowest state found from 11 collinear starts. The list's distances and energies, per Ni, are from rougher runs with fewer k-points, on the structure relaxed from parallel spins. With the full k-points, and relaxed only where that promised a gain, the best other state lies within 0.1 meV per Ni of it. The list leaves out further states, from +52 up."]}}